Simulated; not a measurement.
{"formula": "V3GaN", "space_group": "Cmcm", "property": "electric field gradients and quadrupole couplings", "method": {"name": "r²SCAN", "program": "dft", "known_error": "In our tests on 74 crystals, none a known magnet or with a U, 83 quadrupole couplings lay typically 10% from the measured ones, but small ones can be far off, and in four salts with nearly degenerate d orbitals Fe's Mössbauer splittings were mostly 1.6 to 3 times too large."}, "notes": ["The gradients are for atoms at rest. Vzz is the tensor's principal value of largest size. A coupling is the size of eQVzz/h, for the isotope's tabulated quadrupole moment Q (Stone, IAEA, INDC(NDS)-0833, 2021). A site's number counts its element's sites in the structure's order.", "The gradients are those of the magnetic state, whose order, uneven filling of the orbitals or slight distortion can give a site a gradient or an asymmetry that the structure's symmetry forbids. Where it makes a site's atoms differ, the largest is given. An NQR line leaves out the hyperfine field of that order, which would split it."], "caution": "Some of these results are doubtful; see the notes after them.", "values": {"sites": {"V1": {"Vzz_1e21_V_per_m2": 5.12, "asymmetry": 0.58, "isotope": "51V", "quadrupole_coupling_size_MHz": 6.43, "highest_NQR_line_MHz": 1.33}, "V2": {"Vzz_1e21_V_per_m2": 0.94, "asymmetry": 0.91, "isotope": "51V", "quadrupole_coupling_size_MHz": 1.19, "highest_NQR_line_MHz": 0.232}, "Ga": {"Vzz_1e21_V_per_m2": 6.77, "asymmetry": 0.37, "Vzz_axis": "along a", "isotope": "69Ga", "quadrupole_coupling_size_MHz": 28.0, "highest_NQR_line_MHz": 14.3}, "N": {"Vzz_1e21_V_per_m2": -0.86, "asymmetry": 0.6, "isotope": "14N", "quadrupole_coupling_size_MHz": 0.426, "highest_NQR_line_MHz": 0.383}}}, "structure": {"cell": {"a": 2.972, "b": 10.167, "c": 7.837}, "sites": [["V", "4c", 0, 0.0326, 0.25], ["V", "8f", 0, 0.3738, 0.0463], ["Ga", "4c", 0, 0.741, 0.25], ["N", "4a", 0, 0, 0]], "relaxed_in": "r²SCAN", "starting_structure": "a calculated one from the Materials Project"}, "ground_state": {"method": "r²SCAN", "program": "dft", "energy_above_hull_meV_per_atom": 4, "magnetic_order": "antiferromagnetic", "kind_of_order_is_decided_in_this_method": false}, "notes_on_the_results": {"notes": ["By Löwdin's projections, Ga's p orbital along the axis of Vzz holds 0.79 electrons, and the two across it 0.98 each on average. These counts move charge from anions to cations, so they compare only between sites with like neighbours, and to about 0.03 electron. So small an imbalance says little about the gradient.", "At V1, V2 and N, a coarser mesh of k-points may change the gradient by up to a quarter, or by 0.04 × 10²¹ V/m² where it is small.", "Where the asymmetry is near 1, Vzz's sign and axis say little.", "The remaining notes are on the crystal's structure and ground state.", "The magnetic order is undecided, since the lowest states are too close to rank with confidence. DFT often gives a metal weak moments that the real one lacks, so this one's may not be real."]}, "run_times": {"this_property": ["r²SCAN single point with electric field gradients, 2 runs (10 atoms, spin-polarised): 1.8 min (1,536 k-points) and 2.6 min (3,456 k-points) on 16 vCPUs (AMD EPYC).", "r²SCAN single point (10 atoms, 800 k-points, spin-polarised): 98 s on 16 vCPUs (Intel Xeon).", "Together these used 97 vCPU-minutes."]}}